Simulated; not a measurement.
{"formula": "Al8SbAs7", "space_group": "F-43m", "property": "Mössbauer parameters", "of": {"nucleus": "121Sb"}, "method": {"name": "r²SCAN", "program": "dft", "known_error": "In our tests its isomer shifts missed 16 measured ones by 0.5 mm/s on average, and its quadrupole couplings missed 83 measured ones of various elements, three of them Sb's, by 10% in the median."}, "notes": ["The parameters are for atoms at rest. Velocities are for the γ ray of 37.13 keV.", "The isomer shift is against InSb, from the density at the nucleus by a straight line that is fitted to the measured shifts of 16 sites. In our tests that line put InSb itself at +0.47 mm/s, and not at zero. How well it ranks similar crystals hasn't been tested.", "The values leave out spin–orbit coupling.", "The remaining notes are on the crystal's structure and ground state.", "The gap in r²SCAN is typically 20 to 30% too narrow, by our tests.", "With spin–orbit coupling a gap in r²SCAN is usually too narrow, so it needn't be nearer the real one than the gap without."], "values": {"sites": {"Sb": {"isomer_shift_mm_per_s": 1.79, "quadrupole_coupling_mm_per_s": 0}}}, "structure": {"cell": {"a": 11.485}, "sites": [["Al", "16e", 0.13, 0.13, 0.13], ["Al", "16e", 0.6246, 0.6246, 0.6246], ["Sb", "4a", 0, 0, 0], ["As", "4b", 0.5, 0.5, 0.5], ["As", "24g", 0.5004, 0.25, 0.25]], "relaxed_in": "r²SCAN", "starting_structure": "an ordered model of a disordered alloy, made by putting other elements into a structure from the Materials Project or the Crystallography Open Database and relaxing it with the learned potential PET-OMat"}, "ground_state": {"method": "r²SCAN", "program": "dft", "energy_above_hull_meV_per_atom": 20, "magnetic_order": "none"}, "notes_on_the_results": {"notes": ["By Löwdin's projections, Sb's valence shell holds 1.37 s and 3.72 p electrons. These counts move charge from anions to cations, so they compare only between sites with like neighbours, and to about 0.03 electron. In a few test crystals an s electron was worth about −19 mm/s of shift, and a p electron +1."]}, "run_times": {"this_property": ["r²SCAN single point with electric field gradients (16 atoms, 5×5×5 k-mesh): 11 s on 4 vCPUs (AMD EPYC).", "r²SCAN single point (16 atoms, 5×5×5 k-mesh): 13 s on 4 vCPUs (AMD EPYC).", "Together these used 96 vCPU-seconds."]}}